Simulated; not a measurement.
{"property": "adsorption energy beyond DFT", "adsorbate": "N", "adsorbate_name": "nitrogen atom", "adsorbate_formula": "N", "surface": "bare cubic TaN(100), distorted", "series": ["Adsorption of single atoms on bare cubic TaN(100), distorted, changing the element", "Adsorption of NHx on bare cubic TaN(100), distorted, changing the number of H", "Adsorption of N on the bare (100) faces of cubic nitrides and carbides, changing the compound"], "definition": "The energy of the slab with one adsorbate, less those of the relaxed clean slab and the free adsorbate, so that a negative one means binding. It has no zero-point, thermal or spin–orbit term.", "slab": "The slab was cut from the bulk crystal, with 3 atomic layers. The lowest is held at the bulk's places. The best arrangements from annealing with the learned potential PET-MAD-S were at most 0.01 eV lower in DFT. Its cell has 48 Ta and 48 N, and one adsorbate on one side, which is 0.65 per nm².", "structures": "A value beyond DFT is from single points on r²SCAN+rVV10's lattice and structures, and not at its own minimum. The structure with the adsorbate is the lowest found in which it stays whole, from poses that learned potentials proposed. It is bonded to 1 Ta of the surface. Within the slab 1 Ta–N bond opened.", "methods": {"RPA": "Exact exchange and the RPA's correlation on PBEsol's orbitals, with PAW, cutoffs of 570 eV for the orbitals and 200 eV for the response, and the DFT code's own corrections for that cutoff and for the mesh. It takes the whole slab, without spin, in a cell 20 Å high, with a shifted 2×2 mesh, and the free adsorbate in a box, spin-polarised, with 3 unpaired electrons. The slab has Fermi–Dirac smearing of 0.1 eV.", "the functionals": "Plane-wave PAW DFT, with a dipole correction and Gaussian smearing of 0.2 eV, extrapolated to none. r²SCAN+rVV10 relaxed the slabs at a cutoff of 570 eV with a Γ-centred 3×3 mesh. rev-vdW-DF2, vdW-DF2 and RPBE each relaxed the lowest structure and its references again, with no search of its own (so a looser form may be lower in it) and with the slab scaled to its own lattice, at 510 eV (570 for vdW-DF2). The free adsorbate is in a box, at Γ with 0.01 eV of smearing. The DFT code's cutoffs are the middle of a smooth edge, and its single points have its search for lower electronic states. The slab's runs have no spin, and that with the adsorbate was tested for a magnetic state."}, "known_errors": {"beyond DFT": "This sort of face and adsorbate is unchecked against measurements. In tests of convergence alone, a finer mesh or a higher response cutoff moved the RPA by 0.01 eV (1%) on average.", "the functionals": "Against 5 measured energies of small molecules on RuO₂, IrO₂ and TiN, r²SCAN+rVV10 failed our check. It missed them by 0.47 eV on average (41% of their mean), mostly binding too strongly. The other methods' errors in the energies were 31% in rev-vdW-DF2, 17% in vdW-DF2 and 36% in RPBE. Against the RPA on its own structures, on Cu, Ru, Mo and TiN, r²SCAN+rVV10 bound molecules more strongly by 0.42 eV on average (44%, in 38 cases), and atoms and radicals by 0.45 eV (12%, in 17). rev-vdW-DF2 did so by 21% and 13%. In 70 random cases, two searches that were at least as thorough as this one differed by over 0.05 eV in five (by up to 1.2 eV, or about 50%), and in a sixth only one of them found a minimum with the molecule whole. So a lower structure is missed in a few per cent or more. In 25 cases, 1.3 to 2 times the area moved the energy by 0.02 eV on average (1%), and 0.19 at most. On ten metallic faces two more held layers moved CO's and O's energies by 0.06 eV on average (2%), and by 0.13 at most. "}, "notes": ["Real cubic TaN has vacancies. This perfect, thin slab distorts, which lifts one top N in four and lowers the energy by about 0.17 eV for each top Ta. That pattern is this cell's, not a measured one, and an adsorbate can change it.", "The energies here count from a higher, metastable form."], "doubts": ["Some of these results are doubtful; see the notes after them."], "adsorption_energy_eV": {"RPA": -4.62, "r²SCAN+rVV10": -5.01, "rev-vdW-DF2": -5.15, "vdW-DF2": -5.35, "RPBE": -4.96}, "agreement": "All the methods agree on the sign.", "structure": {"about": "In Å, from the slab's nearest atom, with z along the outward normal.", "cell_ang": [[12.409, 0.0, 0.0], [0.0, 12.409, 0.0], [0.0, 0.0, 22.0]], "adsorbate": ["N -0.09 0.06 1.71"], "nearest_atoms_of_the_slab": ["Ta 0.00 0.00 0.00", "N -1.52 1.57 -0.67", "N -1.53 -1.58 -0.60", "N 1.58 -1.56 -0.48", "N 1.62 1.52 -0.57", "Ta -3.18 -0.11 -0.71", "Ta 0.16 3.16 -0.74", "Ta 3.16 -0.11 -0.75", "Ta 0.15 -3.21 -0.76", "N 0.09 -0.12 -2.80"]}, "notes_on_the_results": {"doubts": ["In vdW-DF2 an atom of the slab far from the adsorbate moved by 0.5 Å, so that value may depend on the size of the cell, and compare two forms of the slab."]}, "run_times": ["the RPA on PBEsol's orbitals, in the DFT code, 2 runs (96 to 97 atoms): 361 to 545 s each on one H200.", "the RPA on PBEsol's orbitals, for the free adsorbate, in the DFT code (1 atoms): 12 s on one H200."]}